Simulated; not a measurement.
{"formula": "Sr2SnVO6", "space_group": "P2_1/c", "property": "electric field gradients and quadrupole couplings", "method": {"name": "r²SCAN+U (U = 1 eV on V)", "program": "dft", "known_error": "In our tests on 74 crystals, none a known magnet or with a U, 83 quadrupole couplings lay typically 10% from the measured ones, but small ones can be far off, and in four salts with nearly degenerate d orbitals Fe's Mössbauer splittings were mostly 1.6 to 3 times too large."}, "notes": ["The gradients are for atoms at rest. Vzz is the tensor's principal value of largest size. A coupling is the size of eQVzz/h, for the isotope's tabulated quadrupole moment Q (Stone, IAEA, INDC(NDS)-0833, 2021). A site's number counts its element's sites in the structure's order.", "Spin–orbit coupling is left out, which can move the gradients at and beside Sn. In our tests it moved some heavy elements' by next to nothing, and Bi's in Bi₂Se₃ by over half.", "The gradients are those of the magnetic state, whose order, uneven filling of the orbitals or slight distortion can give a site a gradient or an asymmetry that the structure's symmetry forbids. Where it makes a site's atoms differ, the largest is given. An NQR line leaves out the hyperfine field of that order, which would split it.", "The remaining notes are on the crystal's structure and ground state.", "r²SCAN+U can choose the wrong magnetic order, or give one to a crystal that really has none.", "A U can give moments to a compound with one d electron that really has none, as it does the metal SrVO₃, and VO₂, whose ions really pair."], "caution": "The crystal's structure or ground state is in some doubt; see the notes after the results.", "structure": {"cell": {"a": 5.597, "b": 5.574, "c": 9.701, "beta": 124.97}, "sites": [["Sr", "4e", 0.2533, 0.0103, 0.7509], ["Sn", "2a", 0, 0, 0], ["V", "2d", 0.5, 0, 0.5], ["O", "4e", 0.2036, 0.0047, 0.2539], ["O", "4e", 0.2735, 0.723, 0.0237], ["O", "4e", 0.2977, 0.2382, 0.0285]], "relaxed_in": "r²SCAN+U (U = 1 eV on V)", "starting_structure": "a calculated one from the Alexandria database"}, "values": {"sites": {"Sr": {"Vzz_1e21_V_per_m2": -3.44, "asymmetry": 0.38, "isotope": "87Sr", "quadrupole_coupling_size_MHz": 25.3, "highest_NQR_line_MHz": 4.18}, "Sn": {"Vzz_1e21_V_per_m2": 8.15, "asymmetry": 0.23}, "V": {"Vzz_1e21_V_per_m2": 6.43, "asymmetry": 0.12, "Vzz_axis": "towards a neighbouring O", "isotope": "51V", "quadrupole_coupling_size_MHz": 8.09, "highest_NQR_line_MHz": 1.73}, "O1": {"Vzz_1e21_V_per_m2": 7.86, "asymmetry": 0.16, "isotope": "17O", "quadrupole_coupling_size_MHz": 4.87, "highest_NQR_line_MHz": 1.45}, "O2": {"Vzz_1e21_V_per_m2": 5.76, "asymmetry": 0.07, "isotope": "17O", "quadrupole_coupling_size_MHz": 3.56, "highest_NQR_line_MHz": 1.07}, "O3": {"Vzz_1e21_V_per_m2": 7.71, "asymmetry": 0.26, "isotope": "17O", "quadrupole_coupling_size_MHz": 4.77, "highest_NQR_line_MHz": 1.41}}}, "ground_state": {"method": "r²SCAN+U", "program": "dft", "energy_above_hull_meV_per_atom": 49, "magnetic_order": "ferromagnetic"}, "notes_on_the_results": {"notes": ["Among the atoms of V, Vzz lies along 2 different directions.", "By Löwdin's projections, V's d orbitals hold 3.13 electrons, and dxy + dx²−y² − (dxz + dyz)/2 − dz² is +0.61, with z along the axis of Vzz. These counts move charge from anions to cations, so they compare only between sites with like neighbours, and to about 0.03 electron. A positive imbalance makes Vzz more positive, but uneven p orbitals, which aren't counted, often outweigh it.", "The remaining notes are on the crystal's structure and ground state.", "The electrons with a U may settle in several states, and this is the lowest that a search found in this cell."]}, "run_times": {"this_property": ["r²SCAN+U single point with electric field gradients (20 atoms, 192 k-points, spin-polarised): 41 s on 16 vCPUs (AMD EPYC).", "r²SCAN+U single point (20 atoms, 192 k-points, spin-polarised): 49 s on 16 vCPUs (AMD EPYC).", "Together these used 24 vCPU-minutes."]}}